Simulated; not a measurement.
{"formula": "Sc16O15", "space_group": "R-3m", "property": "orbital make-up of the electronic states", "method": {"name": "r²SCAN, with Löwdin's projections of the states", "program": "our DFT code", "known_error": "In our tests on 61 crystals, our DFT code and VASP agreed within 0.05 eV on a centre and 1 point on a share nine times in ten, but another choice of orbitals often changes a share by 10 to 60% of itself, and typically moves a centre by 0.1 eV, or by 0.3 for an early metal's d and 0.7 for a metal's p."}, "notes": ["Our DFT code projects the states on free atoms' orbitals, made orthogonal by Löwdin's method, and our own script averages over energy, so counts and shares are approximate.", "A shell's centre is the mean energy of the middle 80% of its filled states, over all its element's atoms, and its marks are the means around their 10% and 90% points. Its count includes its share of the bonds, so a formally empty shell has one too.", "What a shell has below the lowest energy that is counted, as in the 2s bands of N, O and F, is left out, so its count can be short.", "Energies are from the Fermi level, and states are counted down to −12 eV. A shell may have gaps between its marks, so its centre is a mean and needn't be a level. Weight in a distant band can pull a mark far out, and the centre too.", "Densities of states are of both spins, and are converged to about 5%, except beside narrow peaks and in dips. Those at the Fermi level are averaged over about 0.1 eV, so beside a steep edge they take in its tail.", "The rest of the states lies in shells that aren't named, such as most elements' outer s, or in no orbital, as between the atoms. Most metals' empty p shells aren't projected on, so their neighbours' counts and shares take in part of that weight.", "The d shell of Sc is wide enough to take in part of the neighbours' states, so its weight in the filled states and at the Fermi level can be too high."], "values": {"filled_shells": {"Sc 3d": {"electrons_per_atom": 1.7, "centre_eV": -3.7, "lower_mark_eV": -8.1, "upper_mark_eV": -0.3}, "O 2p": {"electrons_per_atom": 5.0, "centre_eV": -7.39, "lower_mark_eV": -8.5, "upper_mark_eV": -6.5}}, "states_at_the_fermi_level_per_eV_per_atom": 0.48, "mean_states_per_eV_per_atom_in_ranges_from_the_fermi_level": {"−1.5 to 0 eV": 0.29, "−0.3 to 0 eV": 0.4, "0 to 0.3 eV": 0.49, "0 to 1.5 eV": 0.57}, "shares_at_the_fermi_level_percent": {"Sc 3d": 89, "O 2p": 7, "the rest": 3}, "states_at_the_fermi_level_per_eV_per_atom_of_its_element": {"Sc 3d": 0.82, "O 2p": 0.073}}, "structure": {"cell": {"a": 6.297, "c": 30.786}, "sites": [["Sc", "6c", 0, 0, 0.1256], ["Sc", "6c", 0, 0, 0.3765], ["Sc", "18h", 0.1659, 0.8341, 0.2091], ["Sc", "18h", 0.167, 0.833, 0.9581], ["O", "3a", 0, 0, 0], ["O", "6c", 0, 0, 0.2506], ["O", "9d", 0.5, 0, 0.5], ["O", "9e", 0.5, 0, 0], ["O", "18h", 0.1632, 0.8368, 0.0827]], "relaxed_in": "r²SCAN", "starting_structure": "a calculated one from the Materials Project"}, "ground_state": {"method": "r²SCAN", "program": "our DFT code", "energy_above_hull_meV_per_atom": 86, "magnetic_order": "none"}, "notes_on_the_results": {"notes": ["Within 1.5 eV of the Fermi level the density of states, per eV and atom and averaged over about 0.1 eV, is highest (0.71) at the upper end of that range. Within 1.5 eV of the Fermi level it is lowest (0.17) at the lower end of that range."]}, "run_times": {"this_property": ["Our DFT code, r²SCAN single point with density of states (31 atoms, 7×7×7 k-mesh, 12×12×12 k-mesh for the density of states): 75 s on 16 vCPUs (AMD EPYC)."]}}